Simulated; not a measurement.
{"formula": "Ba2Ni4InSn", "space_group": "P-3m1", "property": "optical response and colour of a metal", "method": {"name": "r²SCAN", "program": "dft", "known_error": "In our tests on 21 metals, its reflectance near 633 nm missed the measured one by 4 percentage points in the median, but by 19 to 28 in copper, TiN and AuAl₂, and in an earlier test by 38 in VN."}, "notes": ["The spectrum is that of independent particles, without local fields or spin–orbit coupling. The free electrons' damping isn't calculated, but taken as 0.1 eV. The transitions between bands are smeared by 0.1 eV, and their lifetimes, which would smooth peaks and dips, are left out.", "A reflectance is a flat surface's at normal incidence, and the colour is that of its mirror reflection in daylight. They and ε are means over polarisations. The film is free-standing and has that mean ε, and the sunlight is AM1.5G. The sphere is far smaller than the wavelength, and a value for a range is a mean over photon energy. The dip is the lowest clear local minimum from 390 to 750 nm, and its place is only rough.", "The lowest plasmon is taken as the first energy at which ε₁ rises through zero with an ε₂ under 2, or under 5 if that zero is sharp. The strongest peak of energy loss can lie far higher. Over 8 eV ε₁ often grazes zero, so the plasmon can be many eV wide, and another zero could have counted. Its energy hasn't been tested against measurement."], "values": {"unscreened_plasma_energy_of_free_electrons_eV": 3.9, "least_unscreened_plasma_energy_over_polarisations_eV": 1.03, "polarisation_of_plasmon_and_onset": "across c", "lowest_plasmon_eV": 10.09, "interband_onset_eV": null, "reflectance_percent": {"450 nm": 49, "550 nm": 51, "633 nm": 47, "650 nm": 46}, "permittivity_at_633_nm": {"ε1": 0.68, "ε2": 13}, "dip_in_reflectance": {"wavelength_nm": 660, "reflectance_percent": 46}, "interband_ε2": {"0.5 eV": 23, "0.75 eV": 16, "1 eV": 10, "1.25 eV": 12, "1.5 eV": 14, "2 eV": 13, "3 eV": 6.0, "5 eV": 4.3}, "colour_CIELAB": {"L*": 76, "a*": -3, "b*": 2, "C*": 3}, "sunlight_absorbed_by_an_opaque_piece_percent": 46, "daylight_through_a_10_nm_film_percent": 36, "width_of_hyperbolic_range_eV": 0.06, "absorption_of_a_small_sphere_in_water_um2_per_um3": {"400 to 700 nm": 27, "700 to 1350 nm": 8.1}, "mean_interband_ε2_from_800_to_2500_nm": 14}, "structure": {"cell": {"a": 4.412, "c": 11.063}, "sites": [["Ba", "2d", "1/3", "2/3", 0.2497], ["Ni", "2d", "1/3", "2/3", 0.5266], ["Ni", "2d", "1/3", "2/3", 0.9791], ["In", "1a", 0, 0, 0], ["Sn", "1b", 0, 0, 0.5]], "relaxed_in": "r²SCAN", "starting_structure": "a calculated one from the Open Quantum Materials Database"}, "ground_state": {"method": "r²SCAN", "program": "dft", "energy_above_hull_meV_per_atom": 134, "magnetic_order": "none"}, "notes_on_the_results": {"notes": ["The free electrons' plasma energy is 3.90 eV (4.7 across c and 1.0 along c). The plasmon is given for light polarised across c, where the crystal conducts best. That polarisation's ε₁ first rises through zero at 3.48 eV, but with an ε₂ of 3.9 that is too damped to count as a plasmon. With such a loss a zero counts only if its width is under a fifth of its energy, and this one's width is 0.72 eV. The lowest zero that is sharp, or has little loss, is the plasmon at 10.09 eV.", "Up to 8 eV, the mean ε₂ of the transitions between bands has local peaks of 15 at 1.4 eV, 5.7 at 5.5 eV and 5.6 at 6.9 eV. For light polarised across c, the ε₂ of the transitions between bands is already over 1 at 0.3 eV, the lowest energy that is looked at, so no onset is given. A clear window, in which it stays under 1 just above the plasmon, is looked for only where the plasmon lies under 5 eV.", "At 633 nm, by axis, ε is −2.0 + 13i across c and 5.9 + 13i along c. Depending on the polarisation, it reflects 50% across c and 41% along c, a contrast of 9 points.", "Between 0.5 and 5 eV, a small sphere of it in water absorbs with its most prominent peak at 4.90 eV, where its cross-section for each volume is 74 μm² per μm³ and ε is −0.61 + 3.8i for the polarisation that absorbs most. The sphere's plasmon needs ε₁ near −3.5 and a small ε₂.", "From 1.06 eV to 1.12 eV the crystal is hyperbolic: ε₁ is negative for one polarisation and positive for another, and in both larger in size than ε₂. The loss matters least at 1.10 eV, where ε is −14 + 13i across c and 10 + 9.8i along c. Its lower end is set by the positive ε₁, and just beyond it ε is 9.1 + 9.3i along c. Its upper end is set by the negative ε₁, and just beyond it ε is −13 + 13i across c."]}, "run_times": {"this_property": ["r²SCAN single point with independent-particle optics (8 atoms, 400 k-points, 144 bands, k·p interpolation between the k-points): 2.0 min on 4 vCPUs (AMD EPYC)."]}}